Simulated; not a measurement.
{"formula": "Ga5P3Se3", "space_group": "Pmm2", "property": "point defect", "of": {"defect": "F on Se's site", "site": ["Se", "1b", 0, 0.5, 0.2591]}, "method": {"name": "r²SCAN supercell at one k-point, searched from several starting structures in PBEsol, corrected for its size, and set against HSE06's band edges", "program": "VASP 6.6.1, with our DFT code for the band edges and the permittivity, and pydefect 0.10.1 for the correction"}, "notes": ["Charges from +1 to −1 were calculated, in a supercell of 55 atoms whose images lie 9.5 Å apart. There, at one mean-value k-point, away from Γ, VASP relaxed eleven defect structures with PBEsol, and then, with r²SCAN, the best at each charge that the defect held. A relaxation stops, often at its first step in the second functional, once it is predicted to gain under 4 meV more in the first or 8 meV in the second, and that gain is counted. One that runs out of steps may have up to 50 meV left. The size correction (after Kumagai and Oba) uses a static permittivity of 10.4 to 11.9 by axis. Of two sites it is on the one that is lowest at a charge of +1, by 0.89 eV in PBEsol. Its other charges were started only there, and on another site its levels may differ.", "F₂ is taken as no richer than at 1000 K and 1 bar, and all else is at 0 K.", "Only the nearest neighbours are listed, so longer bonds may be left out."], "caution": "Some of these results are doubtful; see the notes after them.", "structure": {"cell": {"a": 3.86, "b": 11.578, "c": 5.509}, "sites": [["Ga", "1a", 0, 0, 0], ["Ga", "2g", 0, 0.3365, 0.0084], ["Ga", "2h", 0.5, 0.1632, 0.4969], ["P", "1c", 0.5, 0, 0.7516], ["P", "2g", 0, 0.1667, 0.2493], ["Se", "1b", 0, 0.5, 0.2591], ["Se", "2h", 0.5, 0.3412, 0.7306]], "relaxed_in": "r²SCAN", "starting_structure": "a calculated one, made by putting other elements into a structure from the Materials Project or the Crystallography Open Database and relaxing it with the learned potential PET-OMat"}, "values": {"host_band_gap_eV": 1.59, "stable_charges": null, "transition_levels": [{"charges": "+1/0", "above_valence_band_eV": null, "below_conduction_band_eV": null}, {"charges": "0/-1", "above_valence_band_eV": null, "below_conduction_band_eV": null}], "formation_energy_with_fermi_level_at_valence_band_top_eV": {"+1": 0.27, "0": null, "-1": 2.33}, "formation_energy_with_fermi_level_in_mid_gap_eV": null, "growth_for_these_energies": {"favours_the_defect": "most", "chemical_potentials_from_elements_at_0_K_eV": {"F": -3.65, "Se": -0.73}, "in_equilibrium_with": ["the phases into which the crystal would decompose, in its place", "solid Ga₂Se₃ from the Materials Project", "solid GaF₃ from the Materials Project", "solid Ga₇Se₁₀ (structure by analogy)"]}, "unpaired_electrons": {"+1": 0, "0": 1, "-1": 0}}, "ground_state": {"method": "r²SCAN", "program": "our DFT code", "energy_above_hull_meV_per_atom": 6, "magnetic_order": "none"}, "notes_on_the_results": {"notes": ["Aligned by the mean electrostatic potential, HSE06's valence-band top lies 0.30 eV below r²SCAN's, and its conduction-band bottom 0.23 eV above r²SCAN's, whose gap is 1.06 eV with the supercell's settings. Unless it is said below, a deep level stays put while those edges move, so its depth changes by that edge's shift.", "At a charge of +1, it has 2 Ga at 2.00 Å, where Se had 2 Ga at 2.34 Å, and lies 1.0 Å off the site. At a charge of −1, it has 2 Ga at 1.82 to 2.52 Å, where Se had 2 Ga at 2.34 Å, and lies 1.0 Å off the site, and one Ga atom has moved 0.7 Å towards the defect's site. At a charge of 0 the defect has the localised electron. 41% of its orbital is on one Ga, with 12% on one P, 15% in all on two Se and 6% on one F nearby. The Ga's bond to F, of 2.00 Å, lengthens by 0.15 Å, its bond to P, of 2.39 Å, lengthens by 0.09 Å, and its 2 bonds to Se, of 2.42 Å, lengthen by 0.15 Å. The Ga moves 0.25 Å relative to those neighbours.", "These energies put the crystal 6 meV per atom above its competing phases of other formulas, which is within the functional's error, so it is taken as level with them, which narrows the chemical potentials' range or fixes them.", "The following capture's numbers are only for information, and aren't settled, since the energy of one of its two charges isn't. At a charge of 0 the defect can capture a hole from the valence-band top, which frees 1.03 eV. The atoms then move, by 4.1 amu^½ Å in mass-weighted distance, and give 0.62 eV to phonons, so the emission peaks at 0.41 eV. Of that relaxation, 0.05 eV is the correction for the cell's size, mostly for the ions' polarisation beyond it. The motion and its forces are only those within the cell. By the forces that set off that motion, the phonons' mean energy is 29 meV, and so the Huang–Rhys factor is 21. That makes the band 0.31 eV wide at half its height in the cold, and 0.44 eV at 300 K. The two states' parabolas cross 0.07 eV up, which is the classical barrier to capture without light. Any error in HSE06's gap passes into these energies.", "At a charge of 0 the electron is loosely trapped. In our tests such ones came out up to 1.1 eV deeper than in HSE06, so that charge's energy and levels aren't settled. That charge may be the lowest in mid-gap, so the energy there isn't settled.", "These numbers aren't settled, and are only for information. The charges that came out stable are +1, 0 and −1. With the Fermi level at the valence-band top, the formation energy came out at 1.30 eV at a charge of 0. A localised carrier's energy is from an orbital of the distorted cell without it, and moves with its band edge from r²SCAN to HSE06. Counted from the valence-band top, the runs put the level (+1/0) at 1.03 eV and the level (0/−1) at 1.03 eV. In mid-gap the formation energy came out at 1.06 eV.", "The remaining notes are on the crystal's structure and ground state.", "At its size, the gap in r²SCAN is typically 20 to 40% too narrow, by our tests, and can be under half the real one."], "on_the_method": {"known_error": "Twenty donors' levels were 0.15 eV from measured ones on average, but the seven deeper than 0.1 eV were 0.4 off and the worst 1.4; formation energies were 0.5 eV off for Schottky and Frenkel pairs, nearly all in halides, and a like calculation of neutral oxygen vacancies was 0.8 eV off."}}, "run_times": {"this_property": ["Our DFT code, r²SCAN single point (11 atoms, 32 k-points): 10 s on 4 vCPUs (AMD EPYC).", "Our DFT code, HSE06 single point with band energies (11 atoms, 64 k-points, bands at 4 k-points): 1.8 min on 16 vCPUs (AMD EPYC).", "Our DFT code, r²SCAN single point with band energies (11 atoms, 72 k-points, bands at 4 k-points): 13 s on 4 vCPUs (AMD EPYC).", "Our DFT code, r²SCAN DFPT Γ-point phonons, permittivity and Born charges with their ground state (11 atoms, 100 k-points, 384-point k-mesh for the density and further k-points of its own for the field's response): 87 s on 16 vCPUs (AMD EPYC).", "pydefect, finite-size charge corrections, 13 runs: 2 to 5 s each on 4 vCPUs (AMD EPYC), summing to 32 s.", "Its runs, timed or not, include those on the perfect crystal, and any on an element, but not those behind its hull of competing phases."]}}